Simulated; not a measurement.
{"formula": "Nb5N6", "space_group": "P6_3/mcm", "property": "dilute substitutional solute", "of": {"solute": "Te"}, "method": {"name": "r²SCAN supercell, relaxed in a fixed cell and corrected for its strain", "program": "dft", "known_error": "In pure non-magnetic metals, plain r²SCAN missed 22 measured heats of solution by 0.13 eV on average and up to 0.5, 32 changes of volume by 0.6 Å³ and up to 3.8, with transition metals' the worst, and 18 bindings with a vacancy by 0.07 eV and up to 0.2, and all three heats at saturation were 0.3 to 0.7 eV too high; no compound was checked."}, "notes": ["One atom of Te took the place of one of Nb or N in a supercell of 88 atoms that repeats every 10.4 Å, and the atoms were relaxed in the fixed cell. Each of three unlike sites was calculated.", "No site between the atoms was calculated. Each relaxation kept its starting symmetry, so a lower form with less would have been missed. Zero-point motion and the entropy of vibrations are left out.", "An element's sites are numbered in the order in which the structure lists them."], "values": {"replaces": "Nb", "site": ["Nb", "4d", "1/3", "2/3", 0], "heat_of_solution_from_its_element_eV": 5.39, "chemical_potential_of_the_replaced_atom_for_that_heat_from_its_element_eV": -1.92, "heat_of_solution_at_saturation_eV": 5.39, "change_of_volume_Å3_per_solute_atom": 5.9}, "structure": {"cell": {"a": 5.21, "c": 10.405}, "sites": [["Nb", "4d", "1/3", "2/3", 0], ["Nb", "6g", 0.3244, 0, 0.25], ["N", "12k", 0.3414, 0, 0.6221]], "relaxed_in": "r²SCAN", "starting_structure": "a measured one from the Crystallography Open Database"}, "ground_state": {"method": "r²SCAN", "program": "dft", "energy_above_hull_meV_per_atom": 0, "magnetic_order": "none"}, "notes_on_the_results": {"notes": ["Its heat of solution on Nb1 is 5.39 eV, counted from trigonal Te (space group P3_121). By these energies the host can't form from its gas at 1000 K and 1 bar, so that is in the growth that needs the least of it, with a chemical potential, counted from the element at 0 K, of −1.92 eV for Nb, in equilibrium with solid NbN (structure by analogy). It would be 5.60 eV on N and 6.23 eV on Nb2. None of the compounds of Te that were calculated would form first in that growth, so the heat at saturation is the same. The higher that is, the less dissolves.", "Relaxing moves the nearest atoms: 6 N by 0.02 Å outwards on average. By the cell's stress and the host's bulk modulus, each atom of Te would swell the crystal by 5.9 Å³, or 53% of a mean atom's volume. For the fixed cell's strain, 0.02 eV has been taken off its energy there. No moment was put on the solute."]}, "run_times": {"this_property": ["Choice of a supercell: 2 s on 16 vCPUs (AMD EPYC).", "r²SCAN single point (22 atoms, 864 k-points): 47 s on 4 vCPUs (Intel Xeon Platinum 8488C).", "r²SCAN single point, 8 runs: from 14 s (22 atoms, 864 k-points) to 6.5 min (88 atoms, 6×6×6 k-mesh) on 16 vCPUs (AMD EPYC), summing to 24 min.", "r²SCAN relaxation in a fixed cell, 6 runs (88 atoms, 3×3×3 k-mesh): from 58 s (4 steps) to 3.8 min (12 steps) on 16 vCPUs (AMD EPYC), summing to 11 min.", "Together these used 9.2 vCPU-hours.", "Its runs, timed or not, include those on the perfect crystal, but not any shared ones behind its elements' energies and its competing phases."]}}